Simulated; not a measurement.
{"formula": "BaLaCrTiO6", "space_group": "F-43m", "property": "magnetic ordering temperature, exchange couplings and magnons", "method": {"name": "r²SCAN+U (U = 1 eV on Cr and 1.4 eV on Ti) fit to collinear orders' energies, with a classical Monte Carlo", "program": "The DFT code and UppASD 6.0.2", "known_error": "On oxides and fluorides with a U it was mostly too low, and came within a quarter of the measured ordering temperature for 7 of 9 in our first test but only 1 of 11 in a second, where it gave 0.1 to 2 times the measured one, and it was far too high for a ferromagnetic iodide."}, "notes": ["These values belong to the calculated collinear order, which may well not be the real one, and another order would have others.", "The couplings are from the energies of collinear orders, with the relaxed crystal held. 10 runs were made, in cells of up to 40 atoms. The k-meshes have 16 to 36 points.", "The model leaves out anisotropy, which can hold a collinear order against a small gain.", "The Curie–Weiss temperature is much rougher than an ordering temperature, and can have the wrong sign where couplings compete.", "A coupling's neighbours are the number of such pairs that an atom of its first site has, on average.", "With the same couplings, quantum spins S would have mean-field and Curie–Weiss temperatures (S + 1)/S times as large as these classical ones.", "With a U the couplings and magnons may still be too strong. Classical spins order too low, which can hide that in the temperature.", "The remaining notes are on the crystal's structure and ground state.", "In our tests on oxides, the gap in r²SCAN with a U missed measured ones by 0.5 eV on average, and was about as often too wide as too narrow.", "r²SCAN+U can choose the wrong magnetic order, or give one to a crystal that really has none."], "caution": "Some of these results are doubtful; see the notes after them.", "values": {"neel_temperature_K": null, "mean_field_temperature_K": null, "curie_weiss_temperature_K": -128, "model_keeps_the_order": false, "magnon_bandwidth_meV": null, "mean_spins_with_what_they_induce_μB": {"Cr": 3.0}, "chief_couplings": [{"pair": "Cr–Cr", "distance_Å": 5.57, "neighbours": 12, "spins": "67% opposed", "J_meV": -2.64}, {"pair": "Cr–Cr", "distance_Å": 7.88, "neighbours": 6, "spins": "parallel", "J_meV": -0.24}]}, "structure": {"cell": {"a": 7.877}, "sites": [["Ba", "4a", 0, 0, 0], ["La", "4b", 0.5, 0.5, 0.5], ["Cr", "4c", 0.25, 0.25, 0.25], ["Ti", "4d", 0.75, 0.75, 0.75], ["O", "24g", 0.5016, 0.25, 0.25]], "relaxed_in": "r²SCAN+U (U = 1 eV on Cr and 1.4 eV on Ti)", "starting_structure": "a calculated one from the Materials Project"}, "ground_state": {"method": "r²SCAN+U", "program": "dft", "energy_above_hull_meV_per_atom": 37, "magnetic_order": "antiferromagnetic"}, "notes_on_the_results": {"notes": ["They are fitted to E = −Σ J e·e over pairs of unit vectors, so a positive J favours parallel spins. There are 2 couplings, out to 7.9 Å, which take in those of longer bonds. The fit misses the energies by 0.14 meV per spin, where those energies span 22 meV per spin. One of the orders lies 0.66 meV per spin below the calculated order.", "All of one atom's couplings add up to: Cr +9.10 meV. In such a sum each counts as positive where it favours this order. In the model, parallel spins lie 21 meV per spin above this order, with the structure held.", "Cooled in UppASD, the model ends in another collinear order, 0.49 meV per spin below this order. That gain is 9.7% of the cooled state's energy. In that state the Cr–Cr pairs at 5.57 Å that are opposed in this order have a mean cosine of −0.50, and the Cr–Cr pairs at 5.57 Å that are parallel in this order have a mean cosine of 0.00.", "In a classical Monte Carlo (UppASD) the cooled state orders at 15 K, against 39 K in mean field. Since that state isn't the collinear order that was calculated, neither of its temperatures is given as a value."]}, "run_times": {"this_property": ["r²SCAN+U single point, 8 runs (spin-polarised): from 17 s (20 atoms, 32 k-points) to 72 s (40 atoms, 16 k-points) on 4 vCPUs (AMD EPYC), summing to 4.5 min.", "r²SCAN+U single point, 2 runs (40 atoms, 16 k-points, spin-polarised): 13 to 18 s each on 16 vCPUs (AMD EPYC).", "UppASD, classical Heisenberg Monte Carlo temperature scan with the model's ground state (2 spins and 18 couplings per cell, supercells of some thousands of spins): 20 s on 16 vCPUs (Intel Xeon).", "Together these used 32 vCPU-minutes."]}}